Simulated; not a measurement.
{"film": "amorphous LaAlO₃", "gas": "H₂O", "method": "Plane-wave PAW DFT in VASP 6.6.1, at Γ, in fixed periodic cells with one neutral molecule or atom of the gas. The learned potential PET-MAD-S 1.6, with D3, proposed the sites and paths, and chose the optimiser's steps. Any structure here was then relaxed on r²SCAN+rVV10's own forces, with a cutoff of 400 eV and VASP's standard PAW datasets for most non-metals. Those settings also gave the vibrations, and leave multiple bonds such as N₂'s about 1% too long. Energies are single points at those structures, with more accurate datasets and a cutoff of 600 eV, in r²SCAN+rVV10, rev-vdW-DF2, PBE0-D3(BJ) and r²SCAN. The last lacks long-range dispersion, and any of them may prefer another site or path than the first's. Spin is assumed to be absent. Energies have no zero-point or thermal term, unless they say so.", "cells": "The film is modelled by 6 periodic cells, with no surface, which were chosen from 8 for a low energy and a wide gap. First the learned potential PET-MAD-S 1.6 quenched them from the melt at a median of about 60 K/ps, with springs to keep hot anions from pairing. r²SCAN, in an earlier build of our DFT code, then aged each by keeping whichever of over 100 local disturbances lowered it, and r²SCAN+rVV10 relaxed it to zero stress. This case tried 5 of them, with their atoms relaxed again in VASP.", "check_against_measurements": "This case has no verdict of its own. r²SCAN+rVV10's medians, with zero-point energy, were compared with measurements by marks that were set beforehand. Plain, melt-quenched amorphous SiO₂ passes, against silica glass. For He, Ne, H₂, O₂, Ar and N₂ the barriers to diffusion are off by 0.11 eV (14%) on average, and the permeabilities, at 200 to 1,000 °C, by a factor of 5. With Kr too, the permeabilities' activation energies are off by 0.16 eV (19%). Ar's barriers are too high, and O₂'s and N₂'s too low. SiO₂ of ordinary density that was built by bond switching is too open: its permeabilities are about 30 times too high, and their activation energies just miss their mark of 25%. A looser set of four barriers to diffusion, whose real films may differ from these cells, is off by 44%, and misses its mark of 35%. He's in amorphous ZrSiO₄ is within 1%, and water's is too low by under 10% in SiO₂ and by about a quarter in porous SiCOH, but H₂'s in hydrogenated carbon is six times too high. Against membranes that probably have pores or defects, with no mark, the activation energies of He and H₂ in SiC:H are six to eight times too high, and in the most methylated SiCOH, He's is about 20% too high and CO₂'s a third of the measured one. So a deposited film may pass a gas far more easily than these cells do.", "known_errors": "These are of the barrier to permeation in r²SCAN+rVV10, with percentages of the values' mean size. A case's cells scatter by 0.42 eV (37%) on average, as a standard deviation, so a median of five is itself rough. In cells of 22 films, nearly all of light elements, eight k-points or single points in a second code (our DFT code) each moved it by under 0.01 eV (under 1%) on average. Relaxing at the final settings moved it by 0.02 eV (1%), mostly through one cell that fell by a fifth. In the learned potential, eight copies of the cell with one molecule lowered it by 0.04 eV (3%) on average, and by up to 0.12 eV, in the 20 that converged. A harder search from another seed gave the same value, to 0.03 eV, in 24 of 28 cells, a lower one in two, a higher one in one, and no path in one. ", "film_alone": {"atoms_in_a_cell": {"Al": 21, "La": 21, "O": 63}, "density_g_per_cm3": 4.96, "median_gap_at_Γ_eV": {"r²SCAN+rVV10": 4.14, "rev-vdW-DF2": 3.63, "PBE0-D3(BJ)": 6.0, "r²SCAN": 4.22}}, "definitions": "A cell's path is the lowest that was found on which the gas can go on without end, in any one direction, through the periodic film. A window is a narrow place between two voids, and a top is a maximum of the energy along a path. The barrier to permeation is the highest top's energy minus the free gas's, and is negative where the whole path lies below that. The barrier to diffusion is that top's energy minus the cell's lowest site's, for a gas that has come to equilibrium among the sites. The gas has to stay whole, with no new covalent bond, though it may bind to a metal's ion, and H₂O, NH₃, HF and H₂ to any cation. Nothing here includes pinholes, cracks, grain boundaries, pores wider than a cell or transport after a reaction, any of which can carry far more in a real film. The potential searched the windows, dropping any hop in which the gas reacts, and it alone shows that a path joins up. DFT converged those of its tops that could be the highest, and their rivals, and then relaxed to both sides of the highest. A ring is a loop of the film's bonds at that top. The gas is followed in straight lines from the top to the minima on both sides, and may cross the smallest ring well before or after the top, which counts only if that ring is still whole. A larger ring is also named if one was found around the gas at the top. A top's lowest vibration is taken for the one along the path, and is left out. The gas's vibrations are harmonic, with the film held. One whose force constant is negative or under 0.05 eV/Å² is listed as soft, and is raised to that wherever it's used. The film's strain energy is that of its atoms as they stand, with the gas taken away, minus the relaxed film's. Two of the film's atoms count as bonded up to 0.33 Å beyond their covalent radii's sum, but not a metal to a metal, Si or Ge, nor two cations that only share an edge. A bond is listed as broken or made only if their distance also changes by more than 0.5 Å.", "cells_with_a_value": 1, "doubts": ["Some of these results are doubtful; see the notes after them."], "median_barrier_to_permeation_eV": {"r²SCAN+rVV10": 1.53, "rev-vdW-DF2": 1.64, "PBE0-D3(BJ)": 1.56, "r²SCAN": 1.78}, "methods_with_dispersion_agree_on_that": {"on_the_sign": true, "spread_eV": 0.11, "as_a_percent_of_r²SCAN+rVV10's": 7}, "median_barrier_to_diffusion_eV": {"r²SCAN+rVV10": 2.66, "rev-vdW-DF2": 2.6, "PBE0-D3(BJ)": 2.68, "r²SCAN": 2.67}, "r²SCAN+rVV10's_medians_with_the_gas's_zero-point_energy_eV": {"permeation": 1.63, "diffusion": 2.66}, "rough_permeability": {"about": "By transition-state theory at each cell's highest top alone: (kT/h) × (q_top/q_gas) × exp(−E/kT) × L²/(3V) ÷ RT. E is the barrier to permeation with no zero-point energy, L the path's repeat and V the cell's volume. q_top is the partition function of the gas's vibrations there, less the lowest, and q_gas the free ideal gas's in a unit volume, both from the bottoms of their wells. Every method takes r²SCAN+rVV10's vibrations. For a dilute gas, the flux through a film is this times the difference in pressure, divided by the thickness. It leaves out other paths and tops, tunnelling, the film's own motion and any change in the film on heating. It's therefore uncertain by a power of ten at best, and by many where the barrier is high, the film is cold or the cells differ. At 25 °C the median cell's lowest site would be half full at about 1e-5 Pa, above which the gas isn't dilute and this may not hold.", "median_log10_of_mol_per_m_s_Pa": {"25 °C": {"r²SCAN+rVV10": -43.0, "rev-vdW-DF2": -44.9, "PBE0-D3(BJ)": -43.7, "r²SCAN": -47.4}, "200 °C": {"r²SCAN+rVV10": -33.2, "rev-vdW-DF2": -34.4, "PBE0-D3(BJ)": -33.6, "r²SCAN": -36.0}, "400 °C": {"r²SCAN+rVV10": -28.3, "rev-vdW-DF2": -29.1, "PBE0-D3(BJ)": -28.6, "r²SCAN": -30.2}}, "r²SCAN+rVV10's_in_each_cell": {"25 °C": [-43.0], "200 °C": [-33.2], "400 °C": [-28.3]}}, "by_cell": {"cell 4": {"search": "The potential tried 76 windows and relaxed 66 hops among 61 sites, in 49,828 force calls. The path repeats after 11.2 Å. DFT was run at 3 of its 19 tops, and at 13 of rival paths.", "highest_top": {"energy_above_the_free_gas_eV": {"r²SCAN+rVV10": 1.53, "rev-vdW-DF2": 1.64, "PBE0-D3(BJ)": 1.56, "r²SCAN": 1.78}, "r²SCAN+rVV10": {"it_is": "a converged saddle", "zero-point_energy_above_the_free_gas's_eV": 0.1, "gas's_wavenumbers_per_cm": [340, 550, 860, 1050, 1120, 1700, 2380, 2940], "gas's_bonds_Å": [1.009, 1.038], "nearest_contacts_Å": "H···O 1.40, H···O 1.65, O···Al 2.07, O···Al 2.24, O···O 2.29, H···Al 2.32", "gas's_Bader_charge": -0.16, "from_its_centre_to_the_untouched_film's_nearest_atom_Å": 1.14, "film's_largest_move_Å": "O 1.23", "film's_strain_energy_eV": 2.48, "film's_bonds_changed": {"made": {"La–O": 2}}, "gas's_atoms_from_its_centre_Å": "O -0.05 -0.01 -0.05; H 0.93 0.31 -0.12; H -0.10 -0.10 0.95", "film's_atoms_within_4_Å_of_that_centre": "Al -1.24 -0.94 -1.47; Al -1.58 1.58 -0.45; O 2.27 0.52 0.22; O -2.32 -0.05 -0.33; O 0.44 0.02 2.51; O 0.30 -0.75 -2.44; O -0.73 2.52 0.83; Al 2.07 -0.23 1.83; O -0.83 2.24 -1.90; O -1.17 -2.68 -1.23; O 1.63 -2.72 -0.73; La 2.77 -0.50 -1.84; La -2.12 0.48 2.60; O -1.39 -2.29 2.25; O 2.30 -1.96 1.86; La 0.03 -3.49 0.74; O -2.40 -0.46 -2.91; O -3.28 2.21 -0.45"}}, "barrier_to_diffusion_eV": {"r²SCAN+rVV10": 2.66, "rev-vdW-DF2": 2.6, "PBE0-D3(BJ)": 2.68, "r²SCAN": 2.67}}}, "notes_on_the_results": {"doubts": ["The gas broke up or bonded to the film in 411 of the learned potential's 854 relaxations to a site, and in r²SCAN+rVV10's runs at 13 of 32 sites and tops. Those runs are left out. Many starts force it into tight places, so that share isn't a likelihood. Such a reaction could hold it more tightly, or carry it through in another form. A path also has to go round any hop in which it reacts, which can make the barrier far higher.", "There is no value in cells 1 and 2. r²SCAN+rVV10 was run at 1 of the proposed tops, which left no path whose highest top it had converged. The gas reacted at 1.", "There is no value in cells 3 and 5. The learned potential found no endless path on which the gas that it was shown stays whole, so DFT had none to try.", "A cell with no path may be one of the higher ones, which would leave the medians too low.", "In r²SCAN+rVV10 the gas reacts with the film on its way down from cell 4's highest top. That top is still counted, but the gas wouldn't stay whole on that path.", "In cell 4, r²SCAN+rVV10 confirmed no saddle at 1 of the path's tops, and slid well aside and below the proposal there, so the value may be too low.", "The search in cell 4 stopped at its limit, so a lower path is more likely to have been missed there."]}, "run_times": ["r²SCAN+rVV10 relaxation and vibrations of the free gas, in VASP (3 atoms): 507 s on 16 vCPUs (Intel Xeon).", "single points in r²SCAN+rVV10, then rev-vdW-DF2, then r²SCAN, then PBE0-D3(BJ), in VASP, 12 runs (3 to 108 atoms): 158 to 10,924 s each on 16 vCPUs (AMD EPYC, Intel Xeon).", "r²SCAN+rVV10 relaxation of the film alone, in VASP, 8 runs (105 atoms): 484 to 6,739 s each on 16 vCPUs (AMD EPYC, Intel Xeon).", "the search for sites and paths with the learned potential PET-MAD-S 1.6, 5 runs (108 atoms): 1,484 to 7,156 s each on 16 vCPUs (AMD EPYC).", "r²SCAN+rVV10 relaxation of the gas at a site, in VASP, 14 runs (108 atoms): 361 to 6,269 s each on 16 vCPUs (AMD EPYC, Intel Xeon).", "r²SCAN+rVV10 search for the saddle at a top, in VASP, 18 runs (108 atoms): 783 to 9,874 s each on 16 vCPUs (AMD EPYC, Intel Xeon).", "single points in r²SCAN+rVV10, in VASP, 6 runs (105 atoms): 650 to 3,330 s each on 16 vCPUs (AMD EPYC, Intel Xeon).", "r²SCAN+rVV10 vibrations of the gas in the held film, in VASP, 6 runs (108 atoms): 1,800 to 2,652 s each on 16 vCPUs (AMD EPYC, Intel Xeon).", "r²SCAN+rVV10 relaxations from both sides of the highest top, in VASP (108 atoms): 3,374 s on 16 vCPUs (Intel Xeon)."]}